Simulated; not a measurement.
{"material": "amorphous SiO₂/largely crystalline HfO₂ with an oxide layer of 50% La and 50% Pa", "family": "dipole layers between amorphous silica and largely crystalline hafnia", "design": {"dopant": "La", "codopant": "Pa", "share": 50}, "added_cations_1e14_per_cm2": {"La": 3.63, "Pa": 3.63}, "method": "Learned potentials made this structure. NEP89 quenched the two films, and PET-MAD relaxed them, and then, with every mass set to 25 u, melted the middle of the stack at 5000 K, held it at 3200 K for 4.5 ps, cooled it to 1400 K in 9 ps and then to 100 K, and relaxed it. r²SCAN at 500 eV (PAW, Γ point, dipole correction) then relaxed it for up to 12 steps, towards 0.12 eV/Å. Atoms tagged 0 stayed where the potentials put them, and those tagged 2 moved as one body. The undoped stacks' and crystalline oxides' values were calculated beforehand in the DFT code, with the same PAW files. A threshold shift is the vacuum step of a blank, which is the same stack with a layer of HfO₂, less this stack's.", "check_against_measurements": "This method missed its check: for six elements, differences between mean shifts were 0.32 V off, where 0.25 was allowed and predicting no change gives 0.44. That supports a large change's direction, and not its size. The other quantities are unchecked. No measured shift was compared for Pa.", "limits": "There is no silicon channel, gate metal or fixed charge, and the layer was put at the interface by hand. The potentials have no explicit long-range electrostatics. PET-MAD's energies favour large dipoles more than r²SCAN's do, so it probably exaggerates differences between layers. The slab's free faces can set its gap. The melt's height is fixed by an assumed volume for each oxide, which the added thickness mostly repeats.", "note": "This is one small glass. Its step scatters from glass to glass by 0.6 to 1.2 V, depending on the layer, so only the mean of many is a prediction. A state's shares are as the DFT code divides it among the atoms, and another division would give other shares.", "zero_of_the_shifts": "The blank only adds HfO₂ to HfO₂, which should shift nothing, yet its vacuum step lies 0.26 ± 0.05 V from that of the stack with no layer, for an unknown cause. So the zero of these shifts is unsure by about that much, and those from the blank were mostly more negative than the measured ones.", "threshold_shift_of_all_cells_V": {"mean": -0.387, "standard_error": 0.07, "cells": 128, "mean_from_the_stack_with_no_layer": -0.122}, "r2SCAN": {"vacuum_step_hafnia_less_silica_eV": 0.513, "slab_gap_eV": 2.119, "highest_filled_state_shares": {"O": 0.95, "Si": 0.0, "Hf": 0.05, "La": 0.0, "Pa": 0.0}, "lowest_empty_state_shares": {"O": 0.09, "Si": 0.0, "Hf": 0.0, "La": 0.0, "Pa": 0.9}, "threshold_shift_V": -2.006, "largest_force_left_eV_per_angstrom": 0.094, "dopants": {"La": {"effective_coordination_number": 4.91, "oxygen_bond_angstrom": 2.391, "share_of_its_oxygens_on_Si": 0.59, "share_of_its_oxygens_on_Hf": 0.35}, "Pa": {"effective_coordination_number": 5.31, "oxygen_bond_angstrom": 2.185, "share_of_its_oxygens_on_Si": 0.26, "share_of_its_oxygens_on_Hf": 0.74}}, "Si_O_Si_bridges": 42, "oxygens_on_one_Si": 13, "O_O_bonds": 0}, "HSE06_on_that_structure": {"vacuum_step_hafnia_less_silica_eV": 0.525, "slab_gap_eV": 3.544}, "structure_from_the_learned_potentials": {"cell_angstrom": [10.5, 10.5, 30.0], "elements": "O Si Si O O Si Si O O Si O O Si O O O O O Si O O O O O O O O O Si O O Si O O O Si Si O O O Si O O O Si O O Si O O Si Si Si O Si O O O O Si O O Si Si Si O Si Si O O O O Hf Hf O Hf Hf O O O Hf Hf O O O O O O O O O O Hf O O O Hf Hf Hf O O O O O O Hf O Hf O O O O O O O O O Hf Hf Hf O O O Hf O O O Hf O O Hf Hf Hf O O Hf O O Hf O O Hf O Hf O O La Pa La O O O Pa O Pa O La O O O O O La O O Pa O O", "tags": "100010111110100100110000101010101110111100001000010111000110101000100110121112112212122212122221121221112221121211222221211111121211212222111122111111111111111111111111", "positions_angstrom": [[0.106, 0.266, 10.06], [2.773, 7.508, 6.273], [5.548, 6.995, 7.077], [3.584, 1.217, 8.018], [2.597, 1.031, 10.352], [3.217, 6.475, 8.783], [0.022, 4.476, 10.56], [2.513, 3.372, 12.145], [4.8, 10.085, 9.955], [6.233, 9.925, 10.795], [8.257, 2.406, 9.597], [2.497, 7.604, 7.872], [1.652, 2.842, 13.49], [8.548, 8.969, 6.115], [0.393, 4.509, 6.851], [9.669, 7.546, 12.414], [6.854, 7.806, 7.589], [10.115, 5.268, 9.214], [3.993, 0.937, 9.553], [6.845, 8.463, 11.126], [9.142, 8.653, 8.685], [6.147, 5.694, 6.315], [2.276, 0.732, 5.885], [8.913, 0.657, 7.652], [0.65, 2.991, 10.248], [10.33, 0.14, 5.507], [1.076, 1.457, 12.373], [8.212, 4.478, 7.558], [1.063, 1.449, 10.735], [4.796, 1.503, 5.735], [9.13, 4.234, 11.365], [2.027, 4.667, 6.805], [3.105, 6.906, 10.325], [7.672, 2.358, 12.359], [5.044, 2.106, 10.029], [0.05, 9.358, 9.105], [5.386, 3.644, 9.727], [9.715, 10.499, 13.629], [6.164, 5.324, 16.944], [1.789, 7.799, 12.41], [6.69, 4.342, 7.016], [7.545, 0.778, 5.391], [4.416, 7.71, 6.12], [2.776, 3.269, 6.395], [2.363, 7.341, 16.025], [5.593, 3.934, 8.158], [2.401, 5.958, 5.837], [9.656, 5.201, 7.667], [9.346, 6.672, 7.056], [6.213, 0.166, 12.228], [8.824, 0.057, 6.12], [3.834, 4.232, 12.075], [0.456, 7.343, 11.507], [0.608, 8.201, 10.124], [1.202, 10.078, 6.213], [2.55, 5.073, 8.293], [4.798, 6.534, 8.437], [0.759, 5.699, 11.358], [4.234, 4.488, 10.484], [6.364, 1.635, 6.148], [6.71, 4.14, 10.554], [6.475, 1.238, 7.731], [7.966, 3.163, 11.025], [3.366, 1.736, 6.502], [7.773, 1.135, 8.714], [0.888, 9.844, 7.803], [3.242, 7.231, 11.92], [8.456, 7.984, 7.381], [6.737, 3.186, 5.903], [3.674, 5.775, 12.597], [7.374, 0.046, 9.808], [1.851, 8.677, 5.619], [2.808, 0.483, 18.639], [4.522, 2.139, 24.183], [7.365, 0.817, 14.603], [8.006, 3.084, 20.575], [9.804, 1.001, 18.19], [2.77, 0.99, 24.607], [4.894, 6.927, 19.502], [8.77, 2.185, 16.907], [2.768, 10.056, 23.08], [6.274, 10.055, 23.078], [9.455, 4.699, 20.846], [4.521, 3.392, 22.601], [2.591, 7.118, 17.609], [6.273, 8.682, 24.548], [9.772, 8.681, 24.559], [8.032, 8.644, 22.596], [2.546, 7.365, 20.465], [2.769, 6.243, 24.608], [8.708, 9.637, 18.446], [4.521, 0.667, 22.792], [9.769, 4.801, 23.084], [8.021, 5.92, 22.788], [6.272, 0.99, 24.606], [0.986, 9.914, 18.726], [8.069, 8.803, 20.208], [4.521, 7.389, 24.18], [2.248, 2.614, 16.437], [1.013, 8.643, 22.596], [8.024, 3.394, 22.599], [9.238, 1.742, 19.888], [6.318, 2.057, 20.472], [9.759, 9.554, 20.987], [1.02, 0.67, 22.791], [2.768, 4.802, 23.086], [4.52, 5.917, 22.793], [1.046, 8.723, 20.442], [0.256, 3.645, 13.692], [6.273, 3.431, 24.554], [10.446, 7.452, 19.11], [8.023, 0.67, 22.788], [2.794, 3.615, 14.566], [0.87, 6.766, 15.674], [1.02, 3.392, 22.604], [2.767, 8.682, 24.548], [6.271, 6.242, 24.606], [8.023, 2.137, 24.181], [6.271, 4.803, 23.083], [9.624, 5.542, 19.044], [4.522, 8.642, 22.596], [3.478, 1.269, 16.906], [7.869, 4.154, 18.789], [4.37, 8.651, 20.402], [6.345, 4.674, 20.962], [5.121, 3.707, 12.904], [7.862, 6.923, 19.52], [8.023, 7.389, 24.179], [9.105, 5.402, 16.928], [9.767, 3.429, 24.558], [5.914, 1.765, 13.562], [7.747, 3.95, 16.681], [1.018, 7.39, 24.18], [2.147, 8.934, 15.748], [9.768, 6.238, 24.608], [9.771, 10.051, 23.081], [9.771, 0.986, 24.609], [1.019, 5.918, 22.792], [4.624, 3.062, 20.555], [4.755, 4.255, 18.957], [5.869, 3.124, 15.424], [6.276, 5.583, 19.144], [2.771, 3.432, 24.559], [1.02, 2.136, 24.186], [2.696, 9.884, 20.903], [0.923, 4.837, 18.719], [6.229, 6.436, 11.809], [2.818, 5.614, 19.133], [9.594, 5.815, 14.368], [3.206, 4.327, 16.967], [4.396, 8.2, 12.361], [3.011, 4.594, 20.931], [4.599, 4.756, 15.42], [4.163, 0.978, 13.831], [10.201, 8.532, 16.969], [8.441, 3.722, 14.797], [7.909, 9.048, 13.487], [3.269, 1.884, 19.86], [7.301, 6.619, 13.603], [6.279, 9.427, 20.81], [4.212, 9.639, 18.752], [3.614, 6.643, 15.25], [2.469, 10.131, 13.803], [1.39, 1.668, 14.757], [10.14, 10.452, 16.308], [9.315, 1.744, 14.477], [1.069, 1.92, 17.864], [8.924, 8.033, 15.497]]}, "structure_after_r2SCAN": {"cell_angstrom": [10.5, 10.5, 30.0], "elements": "O Si Si O O Si Si O O Si O O Si O O O O O Si O O O O O O O O O Si O O Si O O O Si Si O O O Si O O O Si O O Si O O Si Si Si O Si O O O O Si O O Si Si Si O Si Si O O O O Hf Hf O Hf Hf O O O Hf Hf O O O O O O O O O O Hf O O O Hf Hf Hf O O O O O O Hf O Hf O O O O O O O O O Hf Hf Hf O O O Hf O O O Hf O O Hf Hf Hf O O Hf O O Hf O O Hf O Hf O O La Pa La O O O Pa O Pa O La O O O O O La O O Pa O O", "tags": "100010111110100100110000101010101110111100001000010111000110101000100110121112112212122212122221121221112221121211222221211111121211212222111122111111111111111111111111", "positions_angstrom": [[0.062, 0.248, 10.028], [2.773, 7.508, 6.273], [5.548, 6.995, 7.077], [3.584, 1.217, 8.018], [2.56, 0.985, 10.291], [3.217, 6.475, 8.783], [-0.016, 4.427, 10.549], [2.347, 3.351, 12.039], [4.768, 10.025, 9.845], [6.188, 9.862, 10.697], [8.252, 2.42, 9.552], [2.497, 7.604, 7.872], [1.518, 2.677, 13.381], [8.548, 8.969, 6.115], [0.393, 4.509, 6.851], [9.499, 7.413, 12.265], [6.854, 7.806, 7.589], [10.115, 5.268, 9.214], [3.972, 0.897, 9.538], [6.72, 8.367, 10.978], [9.142, 8.653, 8.685], [6.147, 5.694, 6.315], [2.276, 0.732, 5.885], [8.913, 0.657, 7.652], [0.577, 2.934, 10.196], [10.33, 0.14, 5.507], [1.077, 1.335, 12.307], [8.212, 4.478, 7.558], [1.037, 1.407, 10.682], [4.796, 1.503, 5.735], [9.074, 4.202, 11.334], [2.027, 4.667, 6.805], [3.106, 6.906, 10.326], [7.544, 2.266, 12.245], [5.017, 2.064, 10.032], [0.05, 9.358, 9.105], [5.336, 3.599, 9.707], [9.5, 10.396, 13.305], [5.906, 5.112, 16.718], [1.652, 7.744, 12.395], [6.69, 4.342, 7.016], [7.545, 0.778, 5.391], [4.416, 7.71, 6.12], [2.776, 3.269, 6.395], [2.107, 7.126, 15.88], [5.593, 3.934, 8.158], [2.401, 5.958, 5.837], [9.656, 5.201, 7.667], [9.346, 6.672, 7.056], [6.113, 0.055, 12.136], [8.824, 0.057, 6.12], [3.689, 4.17, 11.987], [0.352, 7.279, 11.458], [0.597, 8.172, 10.101], [1.202, 10.078, 6.213], [2.55, 5.073, 8.293], [4.798, 6.534, 8.437], [0.732, 5.643, 11.34], [4.154, 4.444, 10.414], [6.364, 1.635, 6.148], [6.657, 4.111, 10.517], [6.475, 1.238, 7.731], [7.91, 3.132, 10.987], [3.366, 1.736, 6.502], [7.773, 1.135, 8.714], [0.888, 9.844, 7.803], [3.118, 7.194, 11.94], [8.456, 7.984, 7.381], [6.737, 3.186, 5.903], [3.543, 5.706, 12.545], [7.362, 0.032, 9.785], [1.851, 8.677, 5.619], [2.508, 0.123, 18.381], [4.2, 1.764, 23.891], [7.238, 0.641, 14.483], [7.686, 2.748, 20.296], [9.538, 0.68, 17.978], [2.449, 0.615, 24.315], [4.565, 6.6, 19.198], [8.586, 1.949, 16.683], [2.447, 9.681, 22.788], [5.953, 9.68, 22.786], [9.157, 4.356, 20.555], [4.2, 3.017, 22.309], [2.168, 6.903, 17.472], [5.952, 8.307, 24.256], [9.45, 8.306, 24.267], [7.711, 8.269, 22.304], [2.25, 7.012, 20.238], [2.448, 5.868, 24.316], [8.446, 9.296, 18.16], [4.2, 0.292, 22.5], [9.448, 4.426, 22.792], [7.7, 5.544, 22.496], [5.951, 0.615, 24.314], [0.654, 9.56, 18.419], [7.761, 8.47, 19.939], [4.2, 7.014, 23.888], [2.016, 2.423, 16.347], [0.692, 8.268, 22.304], [7.702, 3.019, 22.307], [8.938, 1.404, 19.65], [6.018, 1.713, 20.135], [9.454, 9.221, 20.693], [0.699, 0.295, 22.499], [2.446, 4.428, 22.794], [4.198, 5.542, 22.501], [0.734, 8.357, 20.182], [0.11, 3.459, 13.57], [5.951, 3.056, 24.262], [10.131, 7.111, 18.87], [7.702, 0.295, 22.496], [2.668, 3.356, 14.451], [0.647, 6.542, 15.421], [0.699, 3.017, 22.312], [2.446, 8.307, 24.256], [5.95, 5.866, 24.314], [7.702, 1.762, 23.889], [5.95, 4.428, 22.791], [9.34, 5.202, 18.772], [4.201, 8.267, 22.304], [3.219, 1.018, 16.69], [7.567, 3.846, 18.517], [4.059, 8.314, 20.109], [6.04, 4.319, 20.68], [4.963, 3.636, 12.821], [7.549, 6.598, 19.263], [7.701, 7.014, 23.887], [8.822, 5.138, 16.673], [9.446, 3.054, 24.266], [5.829, 1.676, 13.456], [7.469, 3.663, 16.434], [0.696, 7.015, 23.888], [1.868, 8.728, 15.647], [9.447, 5.863, 24.316], [9.45, 9.676, 22.789], [9.45, 0.611, 24.317], [0.697, 5.543, 22.5], [4.335, 2.726, 20.274], [4.432, 3.963, 18.702], [5.692, 2.949, 15.284], [5.981, 5.276, 18.9], [2.45, 3.057, 24.267], [0.699, 1.761, 23.894], [2.366, 9.546, 20.568], [0.64, 4.493, 18.41], [6.058, 6.344, 11.646], [2.527, 5.296, 18.903], [9.359, 5.554, 14.184], [2.976, 4.192, 16.749], [4.216, 8.194, 12.45], [2.689, 4.22, 20.644], [4.389, 4.6, 15.239], [4.053, 0.933, 13.639], [9.989, 8.26, 16.76], [8.228, 3.463, 14.594], [7.752, 8.908, 13.386], [3.004, 1.52, 19.582], [7.09, 6.397, 13.436], [5.963, 9.076, 20.509], [3.913, 9.284, 18.439], [3.416, 6.499, 15.156], [2.45, 9.985, 13.787], [1.177, 1.496, 14.683], [9.835, 10.205, 16.044], [9.22, 1.494, 14.449], [0.814, 1.592, 17.672], [8.725, 7.78, 15.282]]}, "run_times": ["melt and quench of 2 cells with the learned potential PET-MAD, 64 runs (168 atoms): 1,933 to 6,230 s each on 4 vCPUs (AMD EPYC, Intel Xeon).", "r²SCAN relaxation, 128 runs (168 atoms): 371 to 2,107 s each on 16 vCPUs (AMD EPYC, Intel Xeon).", "HSE06 single point, 4 runs (168 atoms): 621 to 896 s each on 16 vCPUs (AMD EPYC, Intel Xeon)."]}